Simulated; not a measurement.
{"series": "Ions by the loss of CF3 from MH(CF3), in the gas", "what_changes": "the central atom, M", "about": "These values are gathered from the members' own records, and the series may have further members that aren't given here. A pair of members is compared in the methods that have both. The methods disagree on it if two put it in opposite orders, each by more than any stated margin, and it's otherwise too close to tell if one is within that margin. Signs are counted likewise. A percentage is null where the mean size is within the margin. Agreement between methods doesn't show that they're right.", "quantities": [{"quantity": "the threshold at 0 K of dissociative attachment, with the electron on what is lost, in eV", "methods_and_checks": ["A threshold is the least energy that an electron has to bring for the parts at rest, with no barrier or resonance calculated, and a negative one means that the step gives out energy. Single points in PySCF, in a triple-zeta basis with diffuse functions (quadruple zeta for CCSD(T)), on ωB97X-D3(BJ) structures, with a shared spin–orbit shift and, unless the value is vertical, zero-point energy. A member may never have been made. Each ion has the lowest form that any start reached. Other isomers weren't searched for, and may lie lower. Thresholds of attachment aren't checked against measurements."], "members": [{"member": "e⁻ + ZnH(CF3) → ZnH + CF3⁻", "ωB97M-V": 1.38, "PBE0-D3(BJ)": 1.46, "r²SCAN-D4": 1.41, "B2GP-PLYP-D3(BJ)": 1.44, "CCSD(T)": 1.55}, {"member": "e⁻ + AlH(CF3) → AlH + CF3⁻", "ωB97M-V": -0.03, "PBE0-D3(BJ)": 0.39, "r²SCAN-D4": 0.49, "B2GP-PLYP-D3(BJ)": 0.22, "CCSD(T)": 0.1}, {"member": "e⁻ + SiH(CF3) → SiH + CF3⁻", "ωB97M-V": 1.3, "PBE0-D3(BJ)": 1.35, "r²SCAN-D4": 1.27, "B2GP-PLYP-D3(BJ)": 1.28, "CCSD(T)": 1.28}, {"member": "e⁻ + GeH(CF3) → GeH + CF3⁻", "ωB97M-V": 0.9, "PBE0-D3(BJ)": 1.06, "r²SCAN-D4": 1.0, "B2GP-PLYP-D3(BJ)": 0.99, "CCSD(T)": 0.94}, {"member": "e⁻ + SnH(CF3) → SnH + CF3⁻", "ωB97M-V": 0.57, "PBE0-D3(BJ)": 0.72, "r²SCAN-D4": 0.66, "B2GP-PLYP-D3(BJ)": 0.66, "CCSD(T)": 0.61}, {"member": "e⁻ + PH(CF3) → PH + CF3⁻", "ωB97M-V": 1.11, "PBE0-D3(BJ)": 1.25, "r²SCAN-D4": 1.19, "B2GP-PLYP-D3(BJ)": 1.09, "CCSD(T)": 1.05}, {"member": "e⁻ + AsH(CF3) → AsH + CF3⁻", "ωB97M-V": 0.74, "PBE0-D3(BJ)": 0.94, "r²SCAN-D4": 0.89, "B2GP-PLYP-D3(BJ)": 0.78, "CCSD(T)": 0.69}, {"member": "e⁻ + SeH(CF3) → SeH + CF3⁻", "ωB97M-V": 0.9, "PBE0-D3(BJ)": 1.14, "r²SCAN-D4": 1.08, "B2GP-PLYP-D3(BJ)": 0.96, "CCSD(T)": 0.95}, {"member": "e⁻ + TeH(CF3) → TeH + CF3⁻", "ωB97M-V": 0.35, "PBE0-D3(BJ)": 0.58, "r²SCAN-D4": 0.52, "B2GP-PLYP-D3(BJ)": 0.42, "CCSD(T)": 0.38}], "agreement": {"margin": 0.05, "all methods": {"on_each_member's_sign": {"agree": 8, "disagree": 0, "too_close_to_tell": 1}, "on_each_pair's_order": {"agree": 34, "disagree": 0, "too_close_to_tell": 2}}, "PBE0-D3(BJ) against ωB97M-V": {"on_each_member's_sign": {"agree": 8, "disagree": 0, "too_close_to_tell": 1}, "on_each_pair's_order": {"agree": 35, "disagree": 0, "too_close_to_tell": 1}, "mean_difference": 0.186, "mean_absolute_difference_as_percent_of_the_mean_size": 22.9, "mean_absolute_difference_in_changes_between_members_as_percent_of_their_mean_size": 22.5}, "r²SCAN-D4 against ωB97M-V": {"on_each_member's_sign": {"agree": 8, "disagree": 0, "too_close_to_tell": 1}, "on_each_pair's_order": {"agree": 34, "disagree": 0, "too_close_to_tell": 2}, "mean_difference": 0.143, "mean_absolute_difference_as_percent_of_the_mean_size": 18.5, "mean_absolute_difference_in_changes_between_members_as_percent_of_their_mean_size": 29.7}, "B2GP-PLYP-D3(BJ) against ωB97M-V": {"on_each_member's_sign": {"agree": 8, "disagree": 0, "too_close_to_tell": 1}, "on_each_pair's_order": {"agree": 35, "disagree": 0, "too_close_to_tell": 1}, "mean_difference": 0.0689, "mean_absolute_difference_as_percent_of_the_mean_size": 9.6, "mean_absolute_difference_in_changes_between_members_as_percent_of_their_mean_size": 15.6}, "CCSD(T) against ωB97M-V": {"on_each_member's_sign": {"agree": 8, "disagree": 0, "too_close_to_tell": 1}, "on_each_pair's_order": {"agree": 35, "disagree": 0, "too_close_to_tell": 1}, "mean_difference": 0.0367, "mean_absolute_difference_as_percent_of_the_mean_size": 8.1, "mean_absolute_difference_in_changes_between_members_as_percent_of_their_mean_size": 16.5}}}, {"quantity": "the threshold at 0 K of dissociative ionisation, in eV", "methods_and_checks": ["A threshold is the least energy that an electron has to bring for the parts at rest, with no barrier or resonance calculated, and a negative one means that the step gives out energy. Single points in PySCF, in a triple-zeta basis with diffuse functions (quadruple zeta for CCSD(T)), on ωB97X-D3(BJ) structures, with a shared spin–orbit shift and, unless the value is vertical, zero-point energy. A member may never have been made. Each ion has the lowest form that any start reached. Other isomers weren't searched for, and may lie lower. The check that follows covers only the members that are marked as within it. On 16 measured thresholds of dissociative ionisation (of halomethanes, three hydrides and three carbonyls), ωB97M-V is off by a mean of 0.25 eV (2.1%), which passes the limit of 3% that was set beforehand, as do its trends."], "members": [{"member": "e⁻ + ZnH(CF3) → ZnH⁺ + CF3 + 2 e⁻", "ωB97M-V": 11.04, "PBE0-D3(BJ)": 10.88, "r²SCAN-D4": 11.02, "B2GP-PLYP-D3(BJ)": 10.96, "CCSD(T)": 11.13}, {"member": "e⁻ + AlH(CF3) → AlH⁺ + CF3 + 2 e⁻", "ωB97M-V": 10.01, "PBE0-D3(BJ)": 10.02, "r²SCAN-D4": 10.01, "B2GP-PLYP-D3(BJ)": 9.98, "CCSD(T)": 10.15}, {"member": "e⁻ + SiH(CF3) → SiH⁺ + CF3 + 2 e⁻", "ωB97M-V": 10.87, "PBE0-D3(BJ)": 10.92, "r²SCAN-D4": 10.98, "B2GP-PLYP-D3(BJ)": 10.8, "CCSD(T)": 10.96}, {"member": "e⁻ + GeH(CF3) → GeH⁺ + CF3 + 2 e⁻", "ωB97M-V": 10.42, "PBE0-D3(BJ)": 10.4, "r²SCAN-D4": 10.5, "B2GP-PLYP-D3(BJ)": 10.38, "CCSD(T)": 10.48}, {"member": "e⁻ + SnH(CF3) → SnH⁺ + CF3 + 2 e⁻", "ωB97M-V": 9.68, "PBE0-D3(BJ)": 9.57, "r²SCAN-D4": 9.63, "B2GP-PLYP-D3(BJ)": 9.58, "CCSD(T)": 9.68}, {"member": "e⁻ + PH(CF3) → PH⁺ + CF3 + 2 e⁻", "ωB97M-V": 12.9, "PBE0-D3(BJ)": 13.0, "r²SCAN-D4": 13.08, "B2GP-PLYP-D3(BJ)": 12.81, "CCSD(T)": 12.94}, {"member": "e⁻ + AsH(CF3) → AsH⁺ + CF3 + 2 e⁻", "ωB97M-V": 12.01, "PBE0-D3(BJ)": 12.07, "r²SCAN-D4": 12.19, "B2GP-PLYP-D3(BJ)": 11.92, "CCSD(T)": 12.01}, {"member": "e⁻ + SeH(CF3) → SeH⁺ + CF3 + 2 e⁻", "ωB97M-V": 12.51, "PBE0-D3(BJ)": 12.42, "r²SCAN-D4": 12.41, "B2GP-PLYP-D3(BJ)": 12.34, "CCSD(T)": 12.46}, {"member": "e⁻ + TeH(CF3) → TeH⁺ + CF3 + 2 e⁻", "ωB97M-V": 11.25, "PBE0-D3(BJ)": 11.14, "r²SCAN-D4": 11.08, "B2GP-PLYP-D3(BJ)": 11.06, "CCSD(T)": 11.15}], "agreement": {"margin": 0.05, "all methods": {"on_each_member's_sign": {"agree": 9, "disagree": 0}, "on_each_pair's_order": {"agree": 34, "disagree": 0, "too_close_to_tell": 2}}, "PBE0-D3(BJ) against ωB97M-V": {"on_each_member's_sign": {"agree": 9, "disagree": 0}, "on_each_pair's_order": {"agree": 35, "disagree": 0, "too_close_to_tell": 1}, "mean_difference": -0.03, "mean_absolute_difference_as_percent_of_the_mean_size": 0.7, "mean_absolute_difference_in_changes_between_members_as_percent_of_their_mean_size": 8.2}, "r²SCAN-D4 against ωB97M-V": {"on_each_member's_sign": {"agree": 9, "disagree": 0}, "on_each_pair's_order": {"agree": 35, "disagree": 0, "too_close_to_tell": 1}, "mean_difference": 0.0233, "mean_absolute_difference_as_percent_of_the_mean_size": 0.9, "mean_absolute_difference_in_changes_between_members_as_percent_of_their_mean_size": 11.1}, "B2GP-PLYP-D3(BJ) against ωB97M-V": {"on_each_member's_sign": {"agree": 9, "disagree": 0}, "on_each_pair's_order": {"agree": 36, "disagree": 0}, "mean_difference": -0.0956, "mean_absolute_difference_as_percent_of_the_mean_size": 0.9, "mean_absolute_difference_in_changes_between_members_as_percent_of_their_mean_size": 4.6}, "CCSD(T) against ωB97M-V": {"on_each_member's_sign": {"agree": 9, "disagree": 0}, "on_each_pair's_order": {"agree": 35, "disagree": 0, "too_close_to_tell": 1}, "mean_difference": 0.03, "mean_absolute_difference_as_percent_of_the_mean_size": 0.6, "mean_absolute_difference_in_changes_between_members_as_percent_of_their_mean_size": 6.8}}}, {"quantity": "the threshold at 0 K of dissociative attachment, with the electron on what remains, in eV", "methods_and_checks": ["A threshold is the least energy that an electron has to bring for the parts at rest, with no barrier or resonance calculated, and a negative one means that the step gives out energy. Single points in PySCF, in a triple-zeta basis with diffuse functions (quadruple zeta for CCSD(T)), on ωB97X-D3(BJ) structures, with a shared spin–orbit shift and, unless the value is vertical, zero-point energy. A member may never have been made. Each ion has the lowest form that any start reached. Other isomers weren't searched for, and may lie lower. Thresholds of attachment aren't checked against measurements."], "members": [{"member": "e⁻ + ZnH(CF3) → ZnH⁻ + CF3", "ωB97M-V": 2.39, "PBE0-D3(BJ)": 2.19, "r²SCAN-D4": 2.18, "B2GP-PLYP-D3(BJ)": 2.37, "CCSD(T)": 2.47}, {"member": "e⁻ + AlH(CF3) → AlH⁻ + CF3", "ωB97M-V": 1.75, "PBE0-D3(BJ)": 1.56, "r²SCAN-D4": 1.57, "B2GP-PLYP-D3(BJ)": 1.76, "CCSD(T)": 1.66}, {"member": "e⁻ + SiH(CF3) → SiH⁻ + CF3", "ωB97M-V": 2.01, "PBE0-D3(BJ)": 1.5, "r²SCAN-D4": 1.32, "B2GP-PLYP-D3(BJ)": 1.79, "CCSD(T)": 1.8}, {"member": "e⁻ + GeH(CF3) → GeH⁻ + CF3", "ωB97M-V": 1.68, "PBE0-D3(BJ)": 1.33, "r²SCAN-D4": 1.15, "B2GP-PLYP-D3(BJ)": 1.57, "CCSD(T)": 1.55}, {"member": "e⁻ + SnH(CF3) → SnH⁻ + CF3", "ωB97M-V": 1.32, "PBE0-D3(BJ)": 1.01, "r²SCAN-D4": 0.84, "B2GP-PLYP-D3(BJ)": 1.23, "CCSD(T)": 1.21}, {"member": "e⁻ + PH(CF3) → PH⁻ + CF3", "ωB97M-V": 1.92, "PBE0-D3(BJ)": 1.79, "r²SCAN-D4": 1.72, "B2GP-PLYP-D3(BJ)": 1.85, "CCSD(T)": 1.85}, {"member": "e⁻ + AsH(CF3) → AsH⁻ + CF3", "ωB97M-V": 1.53, "PBE0-D3(BJ)": 1.41, "r²SCAN-D4": 1.34, "B2GP-PLYP-D3(BJ)": 1.47, "CCSD(T)": 1.44}, {"member": "e⁻ + SeH(CF3) → SeH⁻ + CF3", "ωB97M-V": 0.67, "PBE0-D3(BJ)": 0.55, "r²SCAN-D4": 0.47, "B2GP-PLYP-D3(BJ)": 0.56, "CCSD(T)": 0.59}, {"member": "e⁻ + TeH(CF3) → TeH⁻ + CF3", "ωB97M-V": 0.21, "PBE0-D3(BJ)": 0.09, "r²SCAN-D4": 0.03, "B2GP-PLYP-D3(BJ)": 0.14, "CCSD(T)": 0.15}], "agreement": {"margin": 0.05, "all methods": {"on_each_member's_sign": {"agree": 8, "disagree": 0, "too_close_to_tell": 1}, "on_each_pair's_order": {"agree": 32, "disagree": 3, "too_close_to_tell": 1}}, "PBE0-D3(BJ) against ωB97M-V": {"on_each_member's_sign": {"agree": 9, "disagree": 0}, "on_each_pair's_order": {"agree": 33, "disagree": 3}, "mean_difference": -0.228, "mean_absolute_difference_as_percent_of_the_mean_size": 15.2, "mean_absolute_difference_in_changes_between_members_as_percent_of_their_mean_size": 19.1}, "r²SCAN-D4 against ωB97M-V": {"on_each_member's_sign": {"agree": 8, "disagree": 0, "too_close_to_tell": 1}, "on_each_pair's_order": {"agree": 32, "disagree": 3, "too_close_to_tell": 1}, "mean_difference": -0.318, "mean_absolute_difference_as_percent_of_the_mean_size": 21.2, "mean_absolute_difference_in_changes_between_members_as_percent_of_their_mean_size": 26.0}, "B2GP-PLYP-D3(BJ) against ωB97M-V": {"on_each_member's_sign": {"agree": 9, "disagree": 0}, "on_each_pair's_order": {"agree": 34, "disagree": 1, "too_close_to_tell": 1}, "mean_difference": -0.0822, "mean_absolute_difference_as_percent_of_the_mean_size": 5.6, "mean_absolute_difference_in_changes_between_members_as_percent_of_their_mean_size": 9.3}, "CCSD(T) against ωB97M-V": {"on_each_member's_sign": {"agree": 9, "disagree": 0}, "on_each_pair's_order": {"agree": 35, "disagree": 0, "too_close_to_tell": 1}, "mean_difference": -0.0844, "mean_absolute_difference_as_percent_of_the_mean_size": 6.8, "mean_absolute_difference_in_changes_between_members_as_percent_of_their_mean_size": 10.3}}}]}